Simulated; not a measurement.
{"material": "amorphous Sb₄₃Si₁₉Se₂₈Te₁₀", "family": "selector and phase-change alloys", "design": {"base": "Sb", "second": "Te", "second_percent": 10, "third": "Se", "third_percent": 28, "fourth": "Si", "fourth_percent": 19}, "nominal_atomic_percent": {"Sb": 43.0, "Se": 28.0, "Si": 19.0, "Te": 10.0}, "method": "One cell of this glass, which learned potentials quenched from the melt and DFT then relaxed. One cell's values scatter about the glass's. The melts were cooled under a load, which was chosen to bring six trial glasses near their measured densities. So fast a quench leaves more disorder than a real glass has, and the composition may really crystallise or unmix. VASP then calculated the cells in r²SCAN+rVV10 at one k-point, without spin. A cell counts as relaxed if no force is over 0.15 eV/Å. A learned potential proposes how the ions follow a strain or a field, and directions in which it slides are pinned. That can leave one cell's modulus a fifth too high. The moduli are Voigt's averages, an upper bound. Neighbours are counted within 0.4 Å of the sum of their covalent radii but not across four-membered rings, and their means are over the atoms. The mean bond length averages each kind of bond's median. The formation energy is from the elements' crystals and molecules, whose runs had their own cutoff and k-meshes, with no correction. The electrons' responses are plain r²SCAN's. The spectrum is of independent electrons on a finer mesh, with the empty bands raised by HSE06's shift. Tauc's line is fitted where α is 100,000 to 400,000 per cm. The index is at 1550 nm, from that spectrum alone. The index leaves out the defects' absorption, below the Tauc gap or under 0.25 eV in r²SCAN. A nearly gapless cell's index can be a fifth from the others'.", "check_against_measurements": {"summary": "Against measurements on chalcogenide films and glasses, this method's mean error, and its root-mean-square error in a change, were: density 3% low and 4% (32 cases, and 1 with no value); Young's modulus 14% low and 20% (32 cases); index 7% high and 11% (18 cases); dielectric constant κ 4% high and 24% (8 cases, and 2 with no value); Tauc gap 22% low and 29% (27 cases). Over amorphous materials of all sorts, they were 1% high and 2% for 50 bond lengths, and 1% high and 13% for 53 coordination numbers. Between like materials the Tauc gap did no better than predicting no change. There were too few cases to judge dielectric constant κ. No formation energy or thermal conductivity was compared.", "properties": {"density": {"bar": "met", "least_change_taken_as_resolved": "10%"}, "Young's modulus": {"bar": "missed, with an error in a change of 20%, against a bar of 13% and 44% for predicting no change", "least_change_taken_as_resolved": "22%"}, "refractive index": {"bar": "missed, with an error in a change of 11%, against a bar of 3.5% and 22% for predicting no change", "least_change_taken_as_resolved": "13%"}, "mean bond length": {"bar": "missed, with an error in a change of 2.7% among films, against a bar of 2% and 22% for predicting no change", "least_change_taken_as_resolved": "4%"}, "mean coordination number": {"bar": "missed, with an error in a change of 13% (15% among films), against a bar of 10% and 69% for predicting no change", "least_change_taken_as_resolved": "17%"}}, "failed": {"Tauc gap, between like materials": "an error in a change of 29%, against a bar of 9% and 24% for predicting no change"}}, "atoms_in_the_cell": {"Sb": 42, "Se": 28, "Si": 19, "Te": 10}, "density_g_per_cm3": 4.997, "youngs_modulus_gpa": 29.26, "mean_coordination": 2.889, "mean_bond_length_angstrom": 2.641, "formation_energy_ev_per_atom": -0.078, "refractive_index": 4.243, "tauc_gap_ev": 0.722, "bulk_modulus_gpa": 19.705, "shear_modulus_gpa": 11.68, "hse06_gap_between_levels_at_gamma_ev": 0.55, "failures": ["It gave no response to a field. Its Born charges missed their sum rule by over 0.1 e an atom, as a stalled run's can, and it is left out."], "structure_from_the_learned_potential": {"cubic_cell_side_angstrom": 14.479, "positions_angstrom": {"Sb": [[0.668, 5.338, 5.143], [2.547, 3.892, 7.646], [5.029, 6.902, 11.265], [9.886, 10.752, 11.822], [13.714, 5.066, 13.128], [8.386, 4.314, 11.011], [8.211, 8.883, 10.3], [0.85, 3.182, 0.134], [8.476, 5.97, 6.81], [6.338, 6.246, 13.691], [5.221, 8.799, 0.105], [12.869, 6.216, 6.711], [2.007, 7.873, 4.62], [10.299, 8.178, 8.545], [3.912, 9.501, 12.063], [6.144, 5.285, 9.126], [10.781, 2.67, 12.558], [4.529, 7.148, 3.302], [8.813, 6.878, 12.273], [4.284, 3.19, 9.937], [0.978, 7.428, 12.815], [2.512, 7.232, 0.758], [13.829, 9.369, 10.089], [2.784, 5.155, 11.446], [3.461, 4.532, 0.354], [1.675, 9.826, 6.736], [10.69, 6.444, 4.734], [13.787, 3.468, 10.596], [13.92, 11.67, 4.342], [3.842, 0.553, 7.193], [0.914, 5.664, 9.258], [10.77, 11.07, 7.761], [3.789, 4.377, 3.362], [2.581, 8.297, 8.983], [1.197, 13.943, 7.518], [11.011, 5.072, 14.266], [14.32, 5.424, 2.363], [0.896, 9.593, 2.601], [11.325, 8.746, 13.318], [12.17, 11.704, 10.152], [11.706, 4.14, 2.383], [1.53, 2.196, 11.874]], "Se": [[0.428, 14.255, 11.697], [2.4, 11.853, 9.945], [9.951, 13.743, 3.734], [4.951, 11.147, 7.226], [7.561, 10.185, 13.75], [0.796, 1.207, 3.983], [12.659, 1.299, 13.908], [7.037, 1.92, 14.244], [8.533, 12.323, 8.509], [5.644, 12.925, 1.071], [3.43, 10.66, 3.21], [11.172, 0.618, 9.418], [12.091, 7.48, 10.427], [6.874, 13.849, 5.107], [7.935, 3.903, 2.741], [9.639, 13.689, 0.088], [7.992, 1.444, 8.189], [10.177, 9.008, 4.963], [7.574, 10.737, 2.986], [8.491, 7.509, 1.882], [5.763, 11.1, 11.043], [2.928, 0.708, 1.164], [12.43, 13.448, 6.415], [7.971, 14.184, 11.535], [4.23, 14.44, 12.245], [2.458, 11.878, 13.786], [5.21, 14.233, 9.237], [6.63, 3.917, 6.231]], "Si": [[12.005, 1.744, 1.552], [6.134, 3.349, 4.08], [4.438, 14.206, 2.604], [13.283, 0.563, 3.086], [4.622, 12.043, 9.326], [8.598, 9.731, 1.194], [9.914, 0.613, 1.874], [2.369, 13.148, 11.855], [8.236, 8.735, 3.816], [10.14, 2.158, 8.046], [3.326, 12.75, 4.095], [4.804, 13.06, 5.865], [7.815, 1.742, 1.946], [11.698, 0.291, 4.803], [1.232, 13.566, 4.896], [6.171, 1.0, 3.572], [8.875, 0.935, 13.27], [9.008, 14.324, 9.489], [3.89, 13.609, 14.327]], "Te": [[10.961, 10.468, 1.13], [11.026, 2.623, 5.727], [0.195, 2.117, 7.817], [13.392, 9.042, 6.95], [13.587, 12.896, 1.851], [10.349, 4.523, 8.966], [4.07, 6.623, 7.36], [13.988, 9.888, 13.12], [6.531, 7.833, 5.411], [12.874, 7.79, 2.298]]}}, "structure_relaxed_by_dft": {"cubic_cell_side_angstrom": 14.479, "positions_angstrom": {"Sb": [[0.797, 5.357, 5.001], [2.483, 3.795, 7.61], [4.998, 6.861, 11.187], [9.919, 10.867, 11.646], [13.73, 4.993, 13.186], [8.409, 4.311, 10.994], [8.183, 8.965, 10.211], [0.815, 3.044, 0.134], [9.038, 6.096, 7.169], [6.355, 6.264, 13.61], [5.388, 8.861, 0.031], [13.118, 6.322, 6.664], [2.14, 7.887, 4.51], [10.351, 8.325, 8.521], [3.965, 9.471, 12.035], [6.192, 5.349, 8.986], [10.712, 2.723, 12.631], [4.643, 7.043, 3.144], [8.821, 6.917, 12.188], [4.385, 3.203, 9.815], [1.008, 7.328, 12.702], [2.545, 7.171, 0.614], [13.812, 9.386, 9.868], [2.804, 5.028, 11.389], [3.421, 4.435, 0.239], [1.707, 9.81, 6.651], [10.829, 6.471, 4.835], [13.745, 3.396, 10.68], [14.008, 11.562, 4.005], [3.724, 0.494, 7.154], [0.826, 5.572, 9.309], [10.658, 11.563, 7.565], [3.658, 4.341, 3.221], [2.603, 8.345, 8.915], [1.179, 13.697, 7.458], [11.015, 5.128, 14.273], [14.295, 5.546, 2.256], [1.022, 9.596, 2.446], [11.321, 8.89, 13.275], [12.165, 11.746, 10.001], [11.66, 4.202, 2.377], [1.5, 2.089, 11.921]], "Se": [[0.373, 14.144, 11.956], [2.374, 11.813, 9.989], [9.967, 13.609, 3.743], [4.992, 11.123, 7.233], [7.599, 10.255, 13.732], [0.814, 1.132, 4.057], [12.571, 1.249, 14.007], [6.989, 2.139, 0.012], [8.44, 12.559, 8.662], [5.738, 12.915, 1.046], [3.585, 10.606, 3.132], [11.082, 0.734, 9.591], [12.078, 7.494, 10.383], [6.874, 13.864, 5.194], [7.857, 3.898, 3.179], [9.496, 13.809, 0.145], [7.98, 1.688, 8.216], [10.115, 8.982, 5.012], [7.563, 10.638, 3.019], [8.623, 7.526, 1.754], [5.781, 11.151, 11.037], [2.93, 0.592, 1.208], [12.338, 13.457, 6.68], [7.745, 0.044, 11.627], [4.186, 14.41, 12.282], [2.556, 11.736, 13.835], [5.124, 14.26, 9.214], [5.763, 3.604, 6.396]], "Si": [[11.977, 1.765, 1.653], [5.87, 3.236, 4.223], [4.492, 14.116, 2.603], [13.285, 0.506, 3.136], [4.598, 12.051, 9.328], [8.658, 9.786, 1.184], [9.883, 0.645, 1.984], [2.351, 13.068, 11.936], [8.233, 8.591, 3.767], [10.18, 2.209, 8.06], [3.404, 12.646, 4.076], [4.816, 13.019, 5.89], [7.815, 1.823, 2.166], [11.678, 0.148, 4.851], [1.272, 13.426, 4.808], [6.125, 0.947, 3.627], [8.759, 1.131, 13.411], [8.874, 0.1, 9.631], [3.926, 13.532, 14.349]], "Te": [[10.97, 10.665, 1.046], [11.079, 2.531, 5.726], [0.205, 1.862, 7.978], [13.368, 9.159, 6.776], [13.673, 13.046, 1.615], [10.586, 4.54, 9.088], [4.001, 6.523, 7.302], [14.003, 9.868, 12.972], [6.601, 7.388, 5.231], [12.895, 7.943, 2.451]]}}, "run_times": ["melt and quench on a learned NEP in LAMMPS, and an anneal on PET-MAD-S 1.6, 6 runs (99 to 101 atoms): 1,061 to 1,288 s each on 4 vCPUs (AMD EPYC).", "r²SCAN+rVV10 relaxation in VASP, 6 runs (99 to 101 atoms): 579 to 1,479 s each on 16 vCPUs (AMD EPYC, Intel Xeon).", "r²SCAN response to a field in VASP, 4 runs (99 to 101 atoms): 3,644 to 6,607 s each on 16 vCPUs (AMD EPYC).", "r²SCAN+rVV10 elastic constants in VASP, 6 runs (99 to 101 atoms): 654 to 2,455 s each on 16 vCPUs (AMD EPYC, Intel Xeon).", "HSE06 levels in VASP, 4 runs (99 to 101 atoms): 135 to 248 s each on 16 vCPUs (AMD EPYC, Intel Xeon).", "r²SCAN optical spectrum in VASP, 4 runs (99 to 101 atoms): 626 to 1,082 s each on 16 vCPUs (AMD EPYC, Intel Xeon).", "r²SCAN+rVV10 force constants in VASP, 2 runs (101 atoms): 596 to 640 s each on 16 vCPUs (AMD EPYC, Intel Xeon)."]}